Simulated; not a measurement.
{"formula": "Sc2Ge1.3Si0.7O7", "space_group": "C2/m", "property": "random alloy", "of": {"alloy": "Sc2(Ge1-xSix)2O7", "x": 0.35}, "method": {"name": "r²SCAN on a special quasirandom cell of 110 atoms, at 0 K and without the entropy of mixing; the gap is HSE06's without spin–orbit coupling, self-consistent on one k-point, plus what a dense mesh adds in the end members, and with degenerate band edges averaged", "program": "The DFT code, and icet 4.0 for the arrangement", "known_error": "In our tests on 19 crystals other than halides to which it gave over 6 eV, HSE06 missed the measured gap, mostly an edge of absorption, by 0.65 eV on average, and was usually too narrow; in 15 alloys, mostly of tetrahedral semiconductors, its bowing was 0.2 eV off on average."}, "notes": ["In our tests two codes' mixing energies differed by up to 1.3 meV per atom, which here would be 0.03 eV in the interaction parameter.", "The distances are means over each shared site's 4 nearest atoms.", "Coordinates of k are in the reciprocal axes of the conventional cell."], "values": {"band_gap_eV": 6.46, "band_gap_with_spin_orbit_eV": 6.46, "gap_type": "indirect", "valence_top_at": "near k = (0.2, 0, 0.14)", "conduction_bottom_at": "zone-boundary point k = (0, 1, 0)", "least_direct_gap_eV": 6.61, "gaps_to_the_conduction_edge_at_other_points_eV": {"Γ": 6.58}, "bowing_at_this_x_eV": 0.07, "end_members_gaps_in_this_structure_eV": {"Sc2Ge2O7": 6.34, "Sc2Si2O7": 6.39}, "mixing_energy_meV_per_atom": 3.3, "interaction_parameter_eV_per_shared_site": 0.079, "formation_energy_eV_per_atom": -2.996, "density_g_per_cm3": 3.94, "volume_Å3_per_atom": 12.11, "volume_above_vegards_law_percent": -0.1, "mean_nearest_neighbour_distances_Å": {"Ge–O": 1.74, "Si–O": 1.63}}, "structure": {"cell": {"a": 6.54, "b": 8.627, "c": 4.839, "beta": 102.7}, "sites": [["Sc", "4g", 0, 0.3093, 0], [{"Ge": 0.65, "Si": 0.35}, "4i", 0.2319, 0, 0.4058], ["O", "2c", 0, 0, 0.5], ["O", "4i", 0.4053, 0, 0.7267], ["O", "8j", 0.2375, 0.1637, 0.2084]], "relaxed_in": "r²SCAN", "starting_structure": "one between the relaxed Sc2Ge2O7 and Sc2Si2O7, both begun in the structure of Sc2Ge2O7, which is a calculated one from the Open Quantum Materials Database"}, "ground_state": {"method": "r²SCAN", "program": "dft", "energy_above_hull_meV_per_atom": 10}, "notes_on_the_results": {"notes": ["The bowing is of the gap from near k = (0.2, 0, 0.14) to zone-boundary point k = (0, 1, 0), which is 6.50 eV in Sc2Ge2O7 and 6.43 in Sc2Si2O7.", "Among measured and predicted phases the hull is of Sc2Ge2O7 (Fd-3m) and Sc2Si2O7 (C2/m), and lies 7 meV per atom below the end members in this structure, from which the mixing energy is taken.", "The structure is the supercell's average, in Sc2Ge2O7's symmetry, and the atoms lie up to 0.33 Å from its sites. A learned potential took the relaxation's first steps, and DFT finished it.", "The formation energy is relative to hcp Sc (ferromagnetic in r²SCAN, unlike the real metal; the moments lower that metal by about 40 meV per Sc atom), diamond Ge, diamond Si and O₂ molecules."]}, "run_times": {"this_property": ["r²SCAN single point, 2 runs (11 atoms): 6 s (80 k-points, spin-polarised) and 10 s (270 k-points) on 4 vCPUs (AMD EPYC).", "r²SCAN relaxation (11 atoms, 80 k-points, 4 steps): 6 s on 4 vCPUs (AMD EPYC).", "r²SCAN single point with band energies (11 atoms, 80 k-points, bands at 147 k-points): 7 s on 16 vCPUs (AMD EPYC).", "r²SCAN single point with band energies (11 atoms, 80 k-points, bands at 31 k-points): 7 s on 4 vCPUs (AMD EPYC).", "The learned potential PET-MAD, first guess at the structure, which DFT may not use (11 atoms): 13 s on 4 vCPUs (AMD EPYC).", "r²SCAN single point, 4 runs (11 atoms): from 9 s (80 k-points) to 17 s (324 k-points) on 4 vCPUs, summing to 52 s.", "r²SCAN relaxation (11 atoms, 80 k-points, 4 steps): 13 s on 4 vCPUs (Intel Xeon).", "r²SCAN relaxation (110 atoms, 2×2×2 k-mesh, 5 steps): 63 s on 16 vCPUs (Intel Xeon).", "r²SCAN single point with band energies, 2 runs: 6 s (11 atoms, 80 k-points, bands at 145 k-points) and 17 s (110 atoms, 1 k-point, bands at 6 k-points) on 16 vCPUs.", "r²SCAN single point with band energies, 3 runs (11 atoms): from 6 s (10 k-points, bands at 5 k-points) to 7 s (80 k-points, bands at 11 k-points) on 4 vCPUs (Intel Xeon), summing to 19 s.", "The learned potential PET-MAD, relaxations of the shaken end members, with the choice of their supercell (110 atoms): 62 s on 4 vCPUs (AMD EPYC).", "HSE06 single point with band energies, 4 runs (11 atoms, bands at 5 k-points): from 8 s (48 k-points) to 22 s (10 k-points) on 16 vCPUs, summing to 46 s.", "icet and the learned potential PET-MAD, search for a special quasirandom structure, and its relaxation to start DFT from (110 atoms): 69 s on 4 vCPUs (AMD EPYC).", "r²SCAN+SOC single point with band energies, 2 runs (11 atoms, 10 k-points, bands at 5 k-points): 12 to 14 s each on 4 vCPUs (Intel Xeon).", "HSE06 single point with unfolded bands (110 atoms, 1 k-point, bands at 5 k-points): 65 min on 16 vCPUs (Intel Xeon).", "Together these used 18 vCPU-hours.", "Its runs, timed or not, include those on its pure end members."]}}